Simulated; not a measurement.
{"formula": "K3Sc2NpTe6", "space_group": "C2/m", "property": "effective masses", "method": {"name": "r²SCAN+rVV10 without spin–orbit coupling or phonons, as the bare bands' conductivity masses, averaged over each edge's carriers at 300 K", "program": "The DFT code and BoltzTraP2 26.3.1", "known_error": "We have no test on magnets or on f bands, whose masses depend strongly on the functional."}, "notes": ["A carrier's mass is the harmonic mean over directions.", "The distance to the next band is the least at one k-point, among the states within 0.1 eV of the edge.", "The masses are averaged over magnetic domains.", "The moments are held in their order, which a real crystal may have lost at 300 K. Another order, even of nearly the same energy, can halve or double a heavy mass.", "In reality an actinide's 5f bands are much changed by spin–orbit coupling and by correlation, which are left out, so the figures for any edge that is made of them are only a rough guide.", "The remaining notes are on the crystal's structure and ground state.", "A partly filled 5f shell has several states in r²SCAN, and a calculation can end in one that is up to 0.1 eV per atom above the lowest, with another gap and another ranking of the magnetic orders.", "The ground state's moments on neptunium are the spins alone, without the orbital moments that spin–orbit coupling brings. The real moments on neptunium, and their order, may be quite different, or they may vanish.", "The ground state's band edges weren't searched for again with spin–orbit coupling, so its gap with that may be too wide. The ground state's two gaps alone don't show whether spin–orbit coupling has inverted the bands.", "With moments on an open 5f shell, the gap in r²SCAN+rVV10 was typically one to two thirds of HSE06's in our tests, both without spin–orbit coupling, which may narrow them.", "With spin–orbit coupling a gap in r²SCAN+rVV10 is usually too narrow, unless the bands are inverted, so it needn't be nearer the real one than the gap without.", "r²SCAN+rVV10 can choose the wrong magnetic order, or give one to a crystal that really has none."], "caution": "Some of these results are doubtful; see the notes after them.", "values": {"electron_mass_mₑ": 0.77, "electron_masses_by_direction_mₑ": {"along b": 0.65, "at 8° from a": 0.67, "at 8° from the normal to the ab plane": 1.2}, "electron_density_of_states_mass_mₑ": 1.4, "effective_density_of_conduction_states_at_300_K_per_cm3": 4e+19, "distance_to_the_next_conduction_band_of_its_spin_eV": 0.02, "hole_mass_mₑ": 1.1, "hole_masses_by_direction_mₑ": {"along b": 0.71, "at 2° from a": 0.79, "at 2° from the normal to the ab plane": 6.7}, "hole_density_of_states_mass_mₑ": 1.2, "effective_density_of_valence_states_at_300_K_per_cm3": 3.3e+19, "distance_to_the_next_valence_band_of_its_spin_eV": 0.18}, "structure": {"cell": {"a": 7.586, "b": 13.162, "c": 8.472, "beta": 107.51}, "sites": [["K", "2a", 0, 0, 0], ["K", "4g", 0, 0.3391, 0], ["Sc", "4h", 0, 0.1677, 0.5], ["Np", "2d", 0, 0.5, 0.5], ["Te", "4i", 0.2172, 0, 0.7041], ["Te", "8j", 0.2442, 0.3245, 0.7062]], "relaxed_in": "r²SCAN+rVV10", "starting_structure": "a calculated one from the Alexandria database"}, "ground_state": {"method": "r²SCAN+rVV10", "program": "dft", "energy_above_hull_meV_per_atom": 0, "magnetic_order": "antiferromagnetic"}, "notes_on_the_results": {"notes": ["The gap of these bands, 0.92 eV, is well under HSE06's, 1.58, so their edges may be other states than the real ones, or have other shapes.", "The magnetic cell is twice as large as the crystal's primitive cell. That folds the bands, so the next band can be the same one, brought from another wavevector.", "The remaining notes are on the crystal's structure and ground state.", "In its magnetic order, a distortion strains the crystal by up to 0.2%, which is averaged out in the structure that is given."]}, "run_times": {"this_property": ["r²SCAN+rVV10 single point with band energies, 6 runs (24 atoms, 60 k-points, spin-polarised): from 3.0 min (bands at 38 k-points) to 19 min (bands at 320 k-points) on 16 vCPUs, summing to 65 min.", "BoltzTraP2, band interpolation and Boltzmann transport (24 atoms, 20 bands, 610 irreducible k-points): 25 s on 4 vCPUs (AMD EPYC).", "Together these used 17 vCPU-hours."]}}